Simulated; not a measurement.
{"formula": "TlAgThSe3", "space_group": "Cmcm", "property": "phonon spectrum", "method": {"name": "harmonic phonons by finite displacements in r²SCAN+rVV10", "program": "The DFT code for the forces and phonopy 4.13 for the interpolation, with our own scripts for the force constants and sums", "known_error": "In our tests of r²SCAN on insulators without moments, the highest optical frequency at Γ, without any longitudinal shift, was typically 1.3% from the measured one (91 crystals) and the entropy at 298 K 1.2% (62), with nine in ten within about 6 and 4%, but one soft polar mode was 30% too low."}, "notes": ["The force constants are from frozen waves at 6 distinct wavevectors, on a superlattice that is at least 8 Å across.", "The LO–TO splitting is from Born charges and ε∞ found by perturbation theory with r²SCAN.", "The optical frequencies at Γ are without the shift of the longitudinal modes.", "On a superlattice under 10 Å across the displacements may be off by 5% or more, since it has few of the long waves on which they rest.", "The sums over the modes are given whether or not the crystal survives to each temperature, and leave out anharmonicity and thermal expansion.", "An instability between the calculated wavevectors could be missed, as could a weak one to a uniform strain.", "The Debye temperature is that of a Debye spectrum with the same mean frequency, and can lie far from the usual one, which rests on the sound waves.", "The dispersion's lines are in the reciprocal axes of the conventional cell, and run from Γ up to the wave that doubles the primitive cell. A point with * is interpolated, which is least sure for the lowest branches, and can make a real mode imaginary. At ζ = 0 the longitudinal modes have their shift for that direction. On a superlattice under 10 Å across, a low mode with * can be off by half or more, as one was in our test of HfVGe.", "Wavevectors q are in the reciprocal axes of the conventional cell. After ≡ comes the shortest equivalent one.", "The vibrations are calculated without spin–orbit coupling, which can shift them with such heavy atoms.", "The remaining notes are on the crystal's structure and ground state.", "r²SCAN+rVV10 puts Cu's and Ag's filled d levels too high, so such a compound's gap is typically 0.6 to 1.1 eV too narrow, and can close."], "structure": {"cell": {"a": 4.292, "b": 14.073, "c": 11.041}, "sites": [["Tl", "4c", 0, 0.2525, 0.25], ["Ag", "4c", 0, 0.5437, 0.25], ["Th", "4a", 0, 0, 0], ["Se", "4c", 0, 0.9278, 0.25], ["Se", "8f", 0, 0.3631, 0.5455]], "relaxed_in": "r²SCAN+rVV10", "starting_structure": "a calculated one from the Alexandria database"}, "values": {"has_imaginary_modes": false, "highest_frequency_cm-1": 198, "optical_frequencies_at_gamma_cm-1": [25, 28, 34, 35, 36, 42, 44, 51, 56, 56, 57, 60, 70, 77, 104, 129, 130, 130, 133, 136, 136, 139, 141, 141, 142, 142, 161, 162, 172, 173, 179, 183, 191], "highest_longitudinal_frequency_at_gamma_cm-1": 198, "frequencies_at_zone_boundary_cm-1": {"q = (1, 0, 0) ≡ (0, 1, 0)": [11, 24, 25, 29, 30, 32, 36, 40, 44, 48, 52, 55, 57, 60, 61, 67, 80, 105, 130, 131, 131, 132, 135, 139, 139, 140, 141, 146, 147, 150, 162, 167, 173, 190, 190, 194], "q = (0, 0, 1/2)": [16, 16, 22, 22, 31, 31, 37, 37, 50, 50, 55, 55, 59, 59, 61, 61, 89, 89, 129, 129, 132, 132, 136, 136, 142, 142, 145, 145, 153, 153, 171, 171, 183, 183, 196, 196], "q = (1, 0, 1/2) ≡ (0, 1, 1/2)": [21, 21, 30, 30, 34, 34, 39, 39, 47, 47, 55, 55, 58, 58, 61, 61, 90, 90, 130, 130, 132, 132, 137, 137, 140, 140, 141, 141, 152, 152, 165, 165, 186, 186, 192, 192], "q = (1/2, 1/2, 0)": [21, 22, 32, 35, 36, 45, 48, 48, 48, 50, 59, 65, 67, 68, 69, 96, 99, 100, 124, 127, 136, 137, 138, 144, 145, 145, 151, 151, 155, 159, 160, 169, 176, 178, 186, 188], "q = (1/2, 1/2, 1/2)": [22, 22, 34, 34, 39, 39, 48, 48, 50, 50, 66, 66, 68, 68, 82, 82, 98, 98, 126, 126, 134, 134, 142, 142, 145, 145, 152, 152, 154, 154, 166, 166, 182, 182, 184, 184]}, "dispersion_cm-1": {"(ζ, 0, 0)": {"ζ = 0": [0, 0, 0, 25, 28, 34, 36, 39, 42, 44, 51, 56, 56, 57, 60, 70, 77, 104, 130, 130, 133, 136, 136, 139, 141, 141, 142, 142, 161, 162, 172, 173, 179, 183, 188, 191], "ζ = 1/2*": [21, 23, 32, 36, 37, 42, 45, 48, 50, 51, 59, 65, 67, 68, 69, 96, 99, 100, 124, 127, 136, 136, 138, 144, 145, 145, 150, 151, 154, 159, 161, 167, 177, 178, 185, 188], "ζ = 1": [11, 24, 25, 29, 30, 32, 36, 40, 44, 48, 52, 55, 57, 60, 61, 67, 80, 105, 130, 131, 131, 132, 135, 139, 139, 140, 141, 146, 147, 150, 162, 167, 173, 190, 190, 194]}, "(0, ζ, 0)": {"ζ = 0": [0, 0, 0, 25, 28, 34, 35, 36, 42, 44, 56, 56, 56, 60, 68, 70, 77, 104, 129, 130, 130, 133, 136, 136, 139, 141, 141, 142, 146, 161, 162, 172, 179, 183, 191, 192], "ζ = 1/2*": [10, 18, 25, 26, 27, 29, 34, 35, 46, 48, 49, 56, 57, 60, 66, 69, 79, 105, 129, 130, 131, 132, 135, 139, 140, 140, 140, 142, 148, 157, 161, 170, 175, 187, 191, 193], "ζ = 1": [11, 24, 25, 29, 30, 32, 36, 40, 44, 48, 52, 55, 57, 60, 61, 67, 80, 105, 130, 131, 131, 132, 135, 139, 139, 140, 141, 146, 147, 150, 162, 167, 173, 190, 190, 194]}, "(0, 0, ζ)": {"ζ = 0": [0, 0, 0, 28, 29, 34, 35, 36, 44, 47, 51, 56, 56, 57, 60, 70, 83, 104, 129, 130, 130, 133, 136, 136, 141, 141, 142, 142, 152, 162, 172, 173, 179, 182, 191, 198], "ζ = 1/4*": [7, 13, 21, 26, 27, 34, 35, 42, 42, 48, 51, 56, 56, 57, 59, 69, 84, 99, 129, 129, 131, 133, 136, 136, 141, 142, 142, 144, 152, 158, 171, 172, 181, 183, 193, 197], "ζ = 1/2": [16, 16, 22, 22, 31, 31, 37, 37, 50, 50, 55, 55, 59, 59, 61, 61, 89, 89, 129, 129, 132, 132, 136, 136, 142, 142, 145, 145, 153, 153, 171, 171, 183, 183, 196, 196]}}, "density_of_states": {"bin_width_cm-1": 10, "percent_of_modes": [0, 1, 7, 9, 8, 8, 9, 2, 2, 4, 1, 0, 5, 10, 11, 7, 5, 3, 8, 1]}, "mean_frequency_cm-1": 103, "mean_frequency_by_element_cm-1": {"Tl": 36, "Ag": 87, "Th": 96, "Se": 133}, "debye_temperature_of_the_mean_frequency_K": 198, "widest_gap_cm-1": 17, "branch_groups": [{"branches": 18, "range_cm-1": [0, 105], "kinetic_energy_percent": {"Tl": 33, "Ag": 23, "Th": 22, "Se": 21}}, {"branches": 18, "range_cm-1": [122, 198], "kinetic_energy_percent": {"Se": 79, "Th": 11}}], "zero_point_energy_meV_per_atom": 19.2, "vibrational_free_energy_meV_per_atom": {"50 K": 17, "100 K": 8, "200 K": -24, "298 K": -67, "600 K": -245, "1000 K": -541}, "vibrational_entropy_J_per_K_mol_atoms": {"50 K": 10.6, "100 K": 22.4, "200 K": 37.8, "298 K": 47.3, "600 K": 64.5, "1000 K": 77.2}, "isochoric_heat_capacity_J_per_K_mol_atoms": {"50 K": 13.3, "100 K": 20.2, "200 K": 23.6, "298 K": 24.3, "600 K": 24.8, "1000 K": 24.9}, "isochoric_specific_heat_at_298_K_J_per_g_K": 0.187, "mean_on_site_force_constant_N_per_m": {"Tl": 18, "Ag": 63, "Th": 157, "Se": 91}, "rms_displacement_along_one_axis_at_298_K_Å": {"Tl": 0.198, "Ag": 0.14, "Th": 0.097, "Se": 0.111}, "rms_displacement_along_one_axis_at_0_K_Å": {"Tl": 0.051, "Ag": 0.049, "Th": 0.032, "Se": 0.045}, "rms_displacement_by_axis_at_298_K_Å": {"Tl": {"a": 0.166, "b": 0.155, "c": 0.257}, "Ag": {"a": 0.134, "b": 0.169, "c": 0.112}, "Th": {"a": 0.077, "b": 0.12, "c": 0.089}, "Se": {"a": 0.105, "b": 0.115, "c": 0.114}}}, "ground_state": {"method": "r²SCAN+rVV10", "program": "dft", "energy_above_hull_meV_per_atom": 0, "magnetic_order": "none"}, "notes_on_the_results": {"notes": ["The zone's boundary is listed only where a wave doubles the cell. The softest mode there has 37% of its kinetic energy on Tl, 28% on Th and 26% on Se, and moves the atoms mostly along c. Tl moves furthest."]}, "run_times": {"this_property": ["r²SCAN+rVV10 single point (12 atoms, 96 k-points): 30 s on 4 vCPUs (Intel Xeon).", "r²SCAN+rVV10 single point, 54 runs: from 17 s (12 atoms, 96 k-points) to 1.7 min (24 atoms, 48 k-points) on 16 vCPUs, summing to 46 min.", "r²SCAN DFPT permittivity and Born charges with their ground state (12 atoms, 81 k-points, further k-points of its own for the field's response): 66 s on 16 vCPUs (Intel Xeon).", "phonopy, phonon spectrum and thermal properties from given force constants (12 atoms): 3 s on 4 vCPUs (AMD EPYC).", "phonopy, phonon density of states from given force constants (12 atoms): 2 s on 4 vCPUs (AMD EPYC).", "phonopy, phonon dispersion from given force constants (12 atoms): 2 s on 4 vCPUs (AMD EPYC).", "Together these used 13 vCPU-hours."]}}